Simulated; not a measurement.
{"formula": "Tl2NpTa3O12", "space_group": "R-3m", "property": "relaxed structure and formation energy", "method": {"name": "r²SCAN", "program": "dft", "known_error": "On compounds of Pa to Cm in our tests, with or without rVV10, it missed over 50 measured formation enthalpies by 0.07 to 0.08 eV per atom and 147 volumes by 2.2% on average."}, "notes": ["A learned potential took the relaxation's first steps, and DFT finished it. No distortion of lower symmetry was looked for, except any that an order of spins or orbitals brings, so the crystal may be unstable against one.", "The values with spin–orbit coupling rest on a further run, with no atom moved. All the others leave it out. With Pa to Cm we haven't tested the coupling's effect on the formation energy against measurement, and it can differ much between functionals and between programs.", "The hull is built from a list of measured and predicted phases of these elements, in the same method. Most of those were relaxed by a learned potential and then loosely by DFT, which in a few left the potential's cell as it was.", "In our tests the cohesive energies of 22 transition metals missed by 0.4 eV per atom on average, and a compound carries its elements' errors in proportion.", "In our tests the cohesive energies of Th to Cm missed by up to 1 eV per atom.", "Without spin–orbit coupling, which lowers free atoms of Tl, Pb, Bi and Po, the cohesive energy is too high.", "A label such as O1 counts that element's sites, in the structure's order.", "The formation energy is relative to hcp Tl, α-Np, bcc Ta and O₂ molecules.", "Our list of phases has no other structure of this formula, so none was compared.", "Neptunium has no stable isotope, so this crystal is radioactive.", "Where empty 5f levels set the gap, that in r²SCAN can be far narrower than a hybrid functional's, and we haven't tested it against measurement.", "With spin–orbit coupling a gap in r²SCAN is usually too narrow, so it needn't be nearer the real one than the gap without."], "values": {"formation_energy_eV_per_atom": -2.609, "energy_above_hull_meV_per_atom": 70, "cohesive_energy_eV_per_atom": 6.3, "band_gap_eV": 0.9, "gap_is_direct": true, "least_direct_gap_eV": 0.9, "density_g_per_cm3": 7.76, "volume_Å3_per_atom": 16.42, "magnetic_order": "none", "formation_energy_with_spin_orbit_eV_per_atom": -2.607, "band_gap_with_spin_orbit_eV": 0.75, "least_direct_gap_with_spin_orbit_eV": 0.75, "dimensions_of_bonding": 3, "is_polar": false, "nearest_neighbours_Å": {"Ta–O": 1.96, "Np–O": 2.01, "Tl–O": 3.0}, "neighbours": {"Tl": "6 O (3 at 3.00 and 3 at 3.39 Å) and 1 Tl at 3.56 Å [9 more O at 3.67 to 3.73 Å]", "Np": "6 O at 2.01 Å [NpO₆ octahedron]", "Ta": "6 O (4 at 1.96 and 2 at 2.02 Å) [TaO₆ octahedron]", "O1": "2 Ta at 1.96 Å (141° apart) and 2 Tl at 3.00 and 3.39 Å", "O2": "1 Np at 2.01 Å and 1 Ta at 2.02 Å"}, "shortest_distances_of_other_pairs_Å": {"Ta–Ta": 3.69, "Np–Ta": 3.79}, "lowest_mixture_of_other_formulas": [{"formula": "NpTa3O10", "space_group": "Fddd", "share_of_atoms": 0.389, "formation_energy_eV_per_atom": -3.186, "structure_is_by_analogy": true}, {"formula": "Tl3Ta3O10", "space_group": "I4_1/amd", "share_of_atoms": 0.333, "formation_energy_eV_per_atom": -2.372, "structure_is_by_analogy": true}, {"formula": "Tl2Np2O7", "space_group": "Imma", "share_of_atoms": 0.153, "formation_energy_eV_per_atom": -2.484, "structure_is_by_analogy": true}, {"formula": "TlTaO4", "space_group": "P2/c", "share_of_atoms": 0.125, "formation_energy_eV_per_atom": -2.156, "structure_is_by_analogy": true}], "energy_above_that_mixture_meV_per_atom": 70}, "structure": {"cell": {"a": 7.379, "c": 18.807}, "sites": [["Tl", "6c", 0, 0, 0.4054], ["Np", "3a", 0, 0, 0], ["Ta", "9d", 0.5, 0, 0.5], ["O", "18h", 0.1267, 0.8733, 0.1853], ["O", "18h", 0.1266, 0.8734, 0.937]], "relaxed_in": "r²SCAN", "before_relaxation": {"source": "a calculated one from the Alexandria database", "space_group": "R-3m", "cell": {"a": 7.457, "c": 18.985}, "sites": [["Tl", "6c", 0, 0, 0.4042], ["Np", "3a", 0, 0, 0], ["Ta", "9d", 0.5, 0, 0.5], ["O", "18h", 0.1261, 0.8739, 0.1853], ["O", "18h", 0.126, 0.874, 0.9369]]}}, "notes_on_the_results": {"notes": ["Through its 6 O, Tl shares a face with 1 Tl, and edges with 6 Ta. Through its 6 O, Np shares corners with 6 Ta. Through its 6 O, Ta shares edges with 4 Tl, and corners with 2 Np and 4 Ta (Ta–O–Ta 141°).", "No moments survive from a start with parallel spins.", "The band gap is direct, at a point near k = (0.11, 0.03, 1.5). The conduction bands are as low at the zone-boundary point k = (0.5, 0, 0.5), to within 0.01 eV. Here k is in the reciprocal axes of the conventional cell.", "Spin–orbit coupling changes the gap by at most a third, and on average narrows the direct gaps by under a third of the least one, so the bands are taken not to be inverted by it."]}, "run_times": {"relaxation_and_ground_state": ["The learned potential PET-OMat, first guess at the structure, which DFT may not use (18 atoms): 14 s on 4 vCPUs (AMD EPYC).", "r²SCAN single point, 2 runs (18 atoms): 11 s (50 k-points) and 36 s (3×3×3 k-mesh, spin-polarised) on 4 vCPUs (Intel Xeon).", "r²SCAN single point (18 atoms, 3×3×3 k-mesh, spin-polarised): 26 s on 16 vCPUs (Intel Xeon).", "r²SCAN relaxation (18 atoms, 3×3×3 k-mesh, 6 steps): 56 s on 4 vCPUs (Intel Xeon).", "r²SCAN relaxation (18 atoms, 5×5×5 k-mesh, 2 steps): 19 s on 16 vCPUs (Intel Xeon).", "r²SCAN single point with band energies, 2 runs (18 atoms, 108 k-points): 9 s (bands at 48 k-points) and 33 s (bands at 62 k-points) on 16 vCPUs (Intel Xeon).", "r²SCAN+SOC single point with band energies, 2 runs (18 atoms, 50 k-points): 35 s (bands at 11 k-points) and 4.3 min (with a search for the band edges over many further k-points) on 16 vCPUs (Intel Xeon).", "Together these used 1.8 vCPU-hours."]}}